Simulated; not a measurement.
{"formula": "Ti5Nb5Mo2", "space_group": "C2/m", "property": "plasma frequency and Fermi velocity", "method": {"name": "r²SCAN", "program": "The DFT code and BoltzTraP2 26.3.1", "known_error": "In our tests on 28 metals, its plasma frequencies missed the measured ones by 13% in the median and were mostly too high, most of all in the magnets Fe and FeSn, at 1.7 and 2.6 times the measured."}, "notes": ["BoltzTraP2 interpolated the bands from 8816 irreducible k-points. The sums over the Fermi surface are at 300 K, without spin–orbit coupling. The plasma frequency is Drude's, unscreened. All electrons are taken to have one mean free path λ, which isn't calculated. Correlations that make electrons heavier are left out.", "These are the figures of the magnetic order that is given, and can change much with that order.", "The remaining notes are on the crystal's structure and ground state.", "r²SCAN can give a metal moments that are too large, or that the real one lacks, and can choose the wrong order."], "structure": {"cell": {"a": 9.716, "b": 4.606, "c": 9.843, "beta": 110.58}, "sites": [["Ti", "2a", 0, 0, 0], ["Ti", "4i", 0.0928, 0, 0.76], ["Ti", "4i", 0.1634, 0, 0.5037], ["Nb", "2d", 0, 0.5, 0.5], ["Nb", "4i", 0.249, 0, 0.2508], ["Nb", "4i", 0.4179, 0, 0.7662], ["Mo", "4i", 0.3289, 0, 0.005]], "relaxed_in": "r²SCAN", "starting_structure": "a calculated one from the Alexandria database"}, "values": {"plasma_frequency_eV": 2.73, "rms_fermi_velocity_1e5_m_per_s": 1.99, "resistivity_times_mean_free_path_1e-16_ohm_m2": 14.8, "lowest_plasma_frequency_eV": 2.41, "highest_plasma_frequency_eV": 3.13, "resistivity_times_mean_free_path_along_best_axis_1e-16_ohm_m2": 12.5, "resistivity_times_mean_free_path_along_worst_axis_1e-16_ohm_m2": 16.6}, "ground_state": {"method": "r²SCAN", "program": "dft", "energy_above_hull_meV_per_atom": 48, "magnetic_order": "antiferromagnetic"}, "notes_on_the_results": {"notes": ["The plasma frequency is 3.13 eV at 13° from [10−1], 2.59 at 14° from [101] and 2.41 along b, with a root mean square of 2.73. On their own k-mesh, these sums have 1.23 states per eV and atom at the Fermi level.", "The resistivity times λ is 12.5 × 10⁻¹⁶ Ω m² at 16° from c, 15.9 at 16° from the normal to the bc plane and 16.6 along b, with a harmonic mean of 14.8."]}, "run_times": {"this_property": ["r²SCAN single point with band energies, 51 runs (24 atoms, 256 k-points, spin-polarised): from 1.9 min (bands at 58 k-points) to 4.7 min (bands at 320 k-points) on 16 vCPUs (AMD EPYC), summing to 2.4 h.", "BoltzTraP2, band interpolation and Boltzmann transport, 5 runs (24 atoms, 42 bands): from 5 s (58 irreducible k-points) to 68 s (2,953 irreducible k-points) on 4 vCPUs (AMD EPYC), summing to 98 s.", "BoltzTraP2, band interpolation and Boltzmann transport (24 atoms, 42 bands, 8,816 irreducible k-points): 4.0 min on 32 vCPUs (Intel Xeon).", "Together these used 41 vCPU-hours."]}}